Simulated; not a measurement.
{"formula": "CuAl", "space_group": "C2/m", "property": "dilute substitutional solute", "of": {"solute": "Mg"}, "method": {"name": "r²SCAN supercell, relaxed in a fixed cell and corrected for its strain", "program": "dft", "known_error": "In pure non-magnetic metals, plain r²SCAN missed 22 measured heats of solution by 0.13 eV on average and up to 0.5, 32 changes of volume by 0.6 Å³ and up to 3.8, with transition metals' the worst, and 18 bindings with a vacancy by 0.07 eV and up to 0.2, and all three heats at saturation were 0.3 to 0.7 eV too high; no compound was checked."}, "notes": ["One atom of Mg took the place of one of Al or Cu in a supercell of 80 atoms that repeats every 10.6 Å, and the atoms were relaxed in the fixed cell. Each of six unlike sites was calculated.", "An element's sites are numbered in the order in which the structure lists them."], "structure": {"cell": {"a": 11.989, "b": 4.064, "c": 6.859, "beta": 124.98}, "sites": [["Cu", "2a", 0, 0, 0], ["Cu", "4i", 0.1088, 0, 0.4455], ["Cu", "4i", 0.2579, 0, 0.2753], ["Al", "2d", 0, 0.5, 0.5], ["Al", "4i", 0.1557, 0, 0.8499], ["Al", "4i", 0.3773, 0, 0.7591]], "relaxed_in": "r²SCAN", "starting_structure": "a measured one from the Crystallography Open Database"}, "values": {"replaces": "Al", "site": ["Al", "4i", 0.1557, 0, 0.8499], "heat_of_solution_from_its_element_eV": -0.07, "chemical_potential_of_the_replaced_atom_for_that_heat_from_its_element_eV": -0.26, "heat_of_solution_at_saturation_eV": 0.29, "change_of_volume_Å3_per_solute_atom": 3.7}, "ground_state": {"method": "r²SCAN", "program": "dft", "energy_above_hull_meV_per_atom": 0, "magnetic_order": "none"}, "notes_on_the_results": {"notes": ["Its heat of solution on Al2 is −0.07 eV, counted from hcp Mg (space group P6_3/mmc), so dissolving it gives off heat. That is for the growth of the host that favours the solute most, with a chemical potential, counted from the element at 0 K, of −0.26 eV for Al, in equilibrium with solid Cu₉Al₄ from the Materials Project. The heat would be 0.07 eV on Al3, 0.13 eV on Al1, 1.01 eV on Cu2, 1.11 eV on Cu1 and 1.34 eV on Cu3, in the growth that favours each. So those differences needn't be site preferences. The Mg prefers the site of Al2 to that of Cu2 by 1.18 eV where the host is grown poorest in Al, and the site of Al2 to that of Cu2 by 0.98 eV where it is poorest in Cu. At saturation the heat on Al2 is 0.29 eV, with chemical potentials, counted from the elements at 0 K, of −0.36 eV for Mg and −0.26 eV for Al, in equilibrium with solid Mg₂Cu₆Al₅ from the Materials Project and solid Cu₉Al₄ from the Materials Project. The higher the heat at saturation, the less dissolves.", "With the Mg on Al2, relaxing moves the nearest atoms: 6 Cu by 0.02 to 0.13 Å outwards; 4 Al by 0.03 Å outwards on average. The Mg ends 0.08 Å off the site, and as nearest neighbours has 6 Cu at 2.50 to 2.73 Å and 4 Al at 2.90 Å. By the cell's stress and the host's bulk modulus, each atom of Mg would swell the crystal by 3.7 Å³, or 27% of a mean atom's volume. This state has no moments, and no run started with one on the solute.", "On Al3 the Mg would change the volume by +3.9 Å³, and has 8 Cu at 2.55 to 2.82 Å and 3 Al at 2.91 to 3.04 Å. On Al1 it would change the volume by +3.7 Å³, and has 6 Cu at 2.44 to 2.60 Å and 6 Al at 2.91 Å. On Cu2 it would change the volume by +9.2 Å³, and has 4 Cu at 2.54 to 2.61 Å and 7 Al at 2.64 to 2.80 Å. On Cu1 it would change the volume by +11.0 Å³, and has 4 Cu at 2.55 Å and 6 Al at 2.66 to 2.76 Å.", "No site between the atoms was calculated. Each cell was relaxed again after the Mg had been pushed 0.3 Å off its place, so that no symmetry could hold it. That gained no more than 0.02 eV. A lower form may still have been missed. Zero-point motion and the entropy of vibrations are left out."]}, "run_times": {"this_property": ["Choice of a supercell: 3 s on 16 vCPUs (AMD EPYC).", "r²SCAN single point (10 atoms, 1,176 k-points): 2.4 min on 4 vCPUs (Intel Xeon 6975P-C).", "r²SCAN single point, 14 runs: from 34 s (10 atoms, 1,176 k-points) to 4.6 min (80 atoms, 147 k-points) on 16 vCPUs (AMD EPYC), summing to 34 min.", "r²SCAN relaxation in a fixed cell, 18 runs (80 atoms, 16 k-points): from 42 s (4 steps) to 2.0 min (5 steps) on 16 vCPUs (AMD EPYC), summing to 23 min.", "Together these used 15 vCPU-hours.", "Its runs, timed or not, include those on the perfect crystal, but not any shared ones behind its elements' energies and its competing phases."]}}